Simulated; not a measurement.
{"formula": "Pt2Cu3Au3", "space_group": "Immm", "property": "Bader charges", "method": {"name": "r²SCAN, with Bader's analysis of the density", "program": "our DFT code", "known_error": "In our tests on over 100 crystals, our DFT code's and VASP's mean charges of an element differed by 0.01 e in the median, and by about 0.3 e at most, in perchlorates, where our DFT code's match a calculation with all the electrons."}, "notes": ["Sites are numbered by element in the order of the structure's list, and are given only where an element's atoms differ by 0.05 e or more.", "A Bader charge is not an oxidation state: in a salt it's usually smaller, and in an alloy it also counts how the atoms share the space.", "Our own script averages the atoms' charges, and gives any maximum of the density on a bond between two like atoms of a non-metal or metalloid to those atoms.", "Electrons between the atoms, as in an electride, count as an atom's unless the density has a maximum there.", "The values leave out spin–orbit coupling."], "values": {"mean_charges_e": {"Pt": -0.24, "Cu": 0.4, "Au": -0.25}, "charges_of_unlike_sites_e": {"Cu1": 0.37, "Cu2": 0.42, "Au1": -0.31, "Au2": -0.21}, "mean_basin_volumes_Å3": {"Pt": 16.6, "Cu": 10.9, "Au": 17.5}}, "structure": {"cell": {"a": 3.727, "b": 4.012, "c": 15.847}, "sites": [["Pt", "4i", 0, 0, 0.2528], ["Cu", "2a", 0, 0, 0], ["Cu", "4j", 0.5, 0, 0.3711], ["Au", "2c", 0.5, 0.5, 0], ["Au", "4j", 0.5, 0, 0.1214]], "relaxed_in": "r²SCAN", "starting_structure": "a calculated one from the Alexandria database"}, "ground_state": {"method": "r²SCAN", "program": "our DFT code", "energy_above_hull_meV_per_atom": 56, "magnetic_order": "none"}, "run_times": {"this_property": ["Our DFT code, r²SCAN single point with Bader charges (8 atoms, 720 k-points): 41 s on 4 vCPUs (Intel Xeon)."]}}